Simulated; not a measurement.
{"material": "amorphous SiO₂/largely crystalline HfO₂ with an oxide layer of 50% Dy and 50% La", "family": "dipole layers between amorphous silica and largely crystalline hafnia", "design": {"dopant": "La", "codopant": "Dy", "share": 50}, "added_cations_1e14_per_cm2": {"Dy": 3.63, "La": 3.63}, "method": "Learned potentials made this structure. NEP89 quenched the two films, and PET-MAD relaxed them, and then, with every mass set to 25 u, melted the middle of the stack at 5000 K, held it at 3200 K for 4.5 ps, cooled it to 1400 K in 9 ps and then to 100 K, and relaxed it. r²SCAN in our DFT code at 500 eV (PAW, Γ point, dipole correction) then relaxed it for up to 12 steps, towards 0.12 eV/Å. Atoms tagged 0 stayed where the potentials put them, and those tagged 2 moved as one body. The undoped stacks' and crystalline oxides' values were calculated beforehand in our DFT code, with the same PAW files. A threshold shift is the vacuum step of a blank, which is the same stack with a layer of HfO₂, less this stack's. The learned potential is poor for open 4f shells, so it melted Y in place of Dy, and only the DFT relaxation tells the two apart. There Dy is trivalent, with its 4f electrons held in the core, so their levels are left out of the gap.", "check_against_measurements": "This method missed its check: for six elements, differences between mean shifts were 0.32 V off, where 0.25 was allowed and predicting no change gives 0.44. That supports a large change's direction, and not its size. The other quantities are unchecked. Measured with Dy alone, in other stacks: about −0.25 V from a 1 nm cap, of which an unknown share reached the interface (Van Elshocht et al., Journal of Vacuum Science and Technology B 27, 209, 2009).", "limits": "There is no silicon channel, gate metal or fixed charge, and the layer was put at the interface by hand. The potentials have no explicit long-range electrostatics. PET-MAD's energies favour large dipoles more than r²SCAN's do, so it probably exaggerates differences between layers. The slab's free faces can set its gap. The melt's height is fixed by an assumed volume for each oxide, which the added thickness mostly repeats.", "note": "This is one small glass. Its step scatters from glass to glass by 0.6 to 1.2 V, depending on the layer, so only the mean of many is a prediction. A state's shares are as our DFT code divides it among the atoms, and another division would give other shares.", "caution": "Some of these results are doubtful; see the notes after them.", "zero_of_the_shifts": "The blank only adds HfO₂ to HfO₂, which should shift nothing, yet its vacuum step lies 0.26 ± 0.05 V from that of the stack with no layer, for an unknown cause. So the zero of these shifts is unsure by about that much, and those from the blank were mostly more negative than the measured ones.", "threshold_shift_of_all_cells_V": {"mean": -0.479, "standard_error": 0.073, "cells": 128, "mean_from_the_stack_with_no_layer": -0.215}, "r2SCAN": {"vacuum_step_hafnia_less_silica_eV": -0.676, "slab_gap_eV": 4.365, "highest_filled_state_shares": {"Si": 0.0, "O": 0.95, "Hf": 0.03, "Dy": 0.0, "La": 0.01}, "lowest_empty_state_shares": {"Si": 0.0, "O": 0.4, "Hf": 0.6, "Dy": 0.0, "La": 0.0}, "threshold_shift_V": -0.929, "largest_force_left_eV_per_angstrom": 0.099, "dopants": {"Dy": {"effective_coordination_number": 5.33, "oxygen_bond_angstrom": 2.26, "share_of_its_oxygens_on_Si": 0.46, "share_of_its_oxygens_on_Hf": 0.75}, "La": {"effective_coordination_number": 4.21, "oxygen_bond_angstrom": 2.352, "share_of_its_oxygens_on_Si": 0.75, "share_of_its_oxygens_on_Hf": 0.25}}, "Si_O_Si_bridges": 38, "oxygens_on_one_Si": 20, "O_O_bonds": 0}, "structure_from_the_learned_potentials": {"cell_angstrom": [10.5, 10.5, 30.0], "elements": "Si Si O O Si O O Si O Si Si Si O O O O Si Si O O O O Si O O O O O Si O Si O O O O O Si O Si O Si O O O O O O O O O Si O Si Si Si Si O Si O O O O O Si Si O O O O O O Si O Hf O Hf O O O O O O O O O Hf O Hf Hf O O O O O O Hf Hf O Hf Hf O O O O O O Hf Hf O Hf Hf Hf O O Hf O Hf O O Hf O Hf O O Hf Hf O Hf O O O O O O Hf O O O O Hf O Hf O O O Dy O La O Dy O Dy O O La O Dy O O O O La La O", "tags": "01100001000110100010110101011010010101101011100000010111000111101101010122212111112121121221121211112112222111212221222222221211222111221122111111111111111111111111", "positions_angstrom": [[4.136, 7.156, 6.57], [0.485, 9.836, 15.617], [7.766, 3.182, 11.602], [8.192, 3.64, 8.888], [0.783, 10.255, 6.222], [3.46, 0.611, 9.254], [5.888, 6.121, 8.788], [3.984, 6.489, 11.872], [10.328, 5.417, 8.167], [1.398, 2.364, 6.715], [1.23, 7.497, 6.141], [8.218, 6.828, 17.263], [7.82, 7.664, 11.857], [1.045, 3.868, 6.291], [2.755, 2.797, 10.414], [9.166, 0.664, 9.087], [3.33, 0.616, 7.646], [4.938, 7.411, 9.185], [10.003, 2.82, 10.455], [4.761, 0.127, 7.107], [7.523, 0.246, 19.911], [0.343, 2.872, 13.795], [5.347, 4.935, 7.766], [7.309, 8.892, 14.343], [4.253, 4.158, 8.676], [7.979, 6.428, 15.732], [7.31, 9.97, 7.323], [1.3, 6.429, 10.1], [8.964, 6.95, 11.032], [4.71, 5.647, 6.451], [10.464, 1.575, 9.511], [0.608, 2.029, 8.096], [0.932, 1.259, 5.586], [3.278, 0.636, 11.952], [3.703, 7.352, 8.129], [3.816, 5.108, 11.074], [5.804, 9.42, 7.391], [5.292, 2.975, 10.967], [1.038, 4.324, 13.74], [8.168, 1.87, 6.941], [2.675, 1.159, 10.58], [9.794, 10.191, 6.818], [6.103, 10.32, 16.325], [9.818, 6.94, 17.475], [6.145, 2.974, 13.663], [0.265, 6.257, 5.698], [1.03, 7.616, 7.77], [5.348, 8.243, 6.323], [2.071, 10.156, 7.24], [5.714, 8.797, 8.895], [7.937, 3.423, 7.315], [1.068, 0.794, 10.4], [8.584, 0.428, 7.565], [6.34, 2.5, 12.129], [4.049, 3.743, 10.258], [1.168, 6.314, 11.709], [6.418, 3.913, 7.138], [10.377, 4.962, 6.604], [2.784, 7.264, 5.713], [4.515, 7.575, 10.73], [10.273, 7.125, 12.078], [2.582, 4.087, 14.182], [0.201, 5.54, 14.48], [0.256, 6.779, 8.935], [8.688, 3.783, 10.413], [8.852, 5.341, 10.8], [2.973, 2.084, 7.017], [9.466, 7.532, 9.588], [0.846, 8.879, 5.371], [1.008, 4.795, 12.153], [8.918, 4.305, 6.36], [5.979, 9.043, 15.31], [3.51, 0.324, 24.565], [10.13, 7.321, 23.102], [5.996, 2.072, 22.802], [8.623, 5.483, 20.457], [5.994, 5.571, 22.809], [4.768, 7.341, 20.93], [7.345, 7.353, 20.452], [7.402, 3.757, 20.035], [5.803, 4.032, 16.411], [0.149, 0.17, 14.261], [0.744, 9.07, 22.809], [7.444, 8.216, 17.794], [0.742, 5.572, 22.815], [0.552, 7.494, 19.262], [10.301, 10.486, 16.982], [2.217, 2.072, 24.194], [5.931, 7.314, 18.993], [8.758, 3.82, 24.57], [8.719, 2.077, 22.606], [4.846, 5.617, 18.847], [1.24, 4.613, 17.129], [3.472, 2.079, 22.61], [7.516, 5.765, 18.367], [10.129, 3.821, 23.099], [3.506, 2.235, 20.365], [4.473, 8.688, 18.707], [6.078, 2.113, 15.699], [8.468, 2.046, 20.483], [5.994, 9.07, 22.806], [9.674, 9.086, 19.046], [9.753, 3.694, 20.988], [3.47, 9.069, 22.613], [3.508, 3.821, 24.568], [8.716, 5.57, 22.613], [2.216, 5.57, 24.198], [3.45, 8.949, 20.453], [4.488, 2.657, 18.757], [8.45, 9.066, 20.587], [2.216, 9.07, 24.197], [0.394, 0.306, 19.049], [8.758, 0.324, 24.56], [8.757, 7.321, 24.572], [7.465, 9.07, 24.194], [9.834, 7.421, 21.038], [10.133, 0.322, 23.093], [6.317, 3.82, 24.619], [3.467, 5.57, 22.612], [7.467, 2.072, 24.19], [3.507, 7.32, 24.567], [4.882, 0.322, 23.095], [6.319, 0.323, 24.62], [1.067, 3.82, 24.626], [3.572, 5.51, 20.509], [7.465, 5.57, 24.197], [1.681, 9.412, 19.691], [0.988, 6.309, 16.258], [1.07, 0.322, 24.62], [1.067, 7.323, 24.629], [6.317, 7.322, 24.622], [2.3, 4.024, 20.278], [4.219, 0.312, 20.879], [1.819, 1.655, 19.326], [4.879, 3.821, 23.094], [8.719, 9.067, 22.611], [1.77, 7.611, 17.685], [9.92, 0.372, 20.958], [0.745, 2.073, 22.806], [4.88, 7.319, 23.096], [4.732, 3.843, 21.056], [6.034, 3.778, 18.416], [6.89, 2.102, 17.682], [2.246, 7.039, 20.368], [0.042, 8.291, 15.294], [8.939, 7.394, 14.117], [5.046, 6.558, 13.032], [2.51, 1.41, 14.134], [2.807, 6.749, 15.521], [7.958, 0.214, 17.455], [4.784, 9.431, 14.241], [3.42, 8.559, 16.622], [10.269, 5.58, 19.436], [5.409, 7.708, 16.083], [9.011, 1.516, 13.485], [2.499, 6.987, 12.329], [0.669, 3.647, 18.932], [4.203, 1.776, 15.398], [9.574, 1.922, 18.814], [6.693, 0.912, 12.14], [2.088, 10.063, 15.793], [5.853, 9.256, 12.296], [4.492, 5.363, 15.003], [8.001, 1.391, 15.373]]}, "structure_after_r2SCAN": {"cell_angstrom": [10.5, 10.5, 30.0], "elements": "Si Si O O Si O O Si O Si Si Si O O O O Si Si O O O O Si O O O O O Si O Si O O O O O Si O Si O Si O O O O O O O O O Si O Si Si Si Si O Si O O O O O Si Si O O O O O O Si O Hf O Hf O O O O O O O O O Hf O Hf Hf O O O O O O Hf Hf O Hf Hf O O O O O O Hf Hf O Hf Hf Hf O O Hf O Hf O O Hf O Hf O O Hf Hf O Hf O O O O O O Hf O O O O Hf O Hf O O O Dy O La O Dy O Dy O O La O Dy O O O O La La O", "tags": "01100001000110100010110101011010010101101011100000010111000111101101010122212111112121121221121211112112222111212221222222221211222111221122111111111111111111111111", "positions_angstrom": [[4.136, 7.156, 6.57], [0.38, 9.736, 15.55], [7.738, 3.184, 11.584], [8.192, 3.64, 8.888], [0.783, 10.255, 6.222], [3.46, 0.611, 9.254], [5.888, 6.121, 8.788], [3.976, 6.46, 11.865], [10.328, 5.417, 8.167], [1.398, 2.364, 6.715], [1.23, 7.497, 6.141], [8.093, 6.675, 17.216], [7.807, 7.634, 11.826], [1.045, 3.868, 6.291], [2.727, 2.79, 10.384], [9.166, 0.664, 9.087], [3.33, 0.616, 7.646], [4.938, 7.411, 9.185], [10.003, 2.814, 10.453], [4.761, 0.127, 7.107], [7.38, 0.105, 19.86], [0.351, 2.824, 13.776], [5.347, 4.935, 7.766], [7.232, 8.77, 14.322], [4.253, 4.158, 8.676], [7.852, 6.284, 15.679], [7.31, 9.97, 7.323], [1.3, 6.423, 10.095], [8.973, 6.936, 11.019], [4.71, 5.647, 6.451], [10.463, 1.572, 9.508], [0.608, 2.029, 8.096], [0.932, 1.259, 5.586], [3.248, 0.627, 11.935], [3.703, 7.352, 8.129], [3.819, 5.075, 11.08], [5.804, 9.42, 7.391], [5.273, 2.915, 10.924], [1.036, 4.284, 13.711], [8.168, 1.87, 6.941], [2.654, 1.155, 10.565], [9.794, 10.191, 6.818], [6.024, 10.194, 16.306], [9.692, 6.789, 17.419], [6.118, 2.83, 13.624], [0.265, 6.257, 5.698], [1.03, 7.616, 7.77], [5.348, 8.243, 6.323], [2.071, 10.156, 7.24], [5.714, 8.797, 8.895], [7.937, 3.423, 7.315], [1.059, 0.764, 10.374], [8.584, 0.428, 7.565], [6.329, 2.429, 12.071], [4.035, 3.719, 10.247], [1.164, 6.295, 11.704], [6.418, 3.913, 7.138], [10.377, 4.962, 6.604], [2.784, 7.264, 5.713], [4.494, 7.555, 10.72], [10.27, 7.105, 12.073], [2.576, 4.083, 14.164], [0.147, 5.465, 14.453], [0.256, 6.779, 8.935], [8.688, 3.772, 10.413], [8.869, 5.328, 10.791], [2.973, 2.084, 7.017], [9.468, 7.536, 9.581], [0.846, 8.879, 5.371], [1.007, 4.77, 12.131], [8.918, 4.305, 6.36], [5.894, 8.947, 15.267], [3.34, 0.172, 24.512], [9.96, 7.169, 23.049], [5.826, 1.92, 22.749], [8.476, 5.331, 20.403], [5.824, 5.419, 22.756], [4.623, 7.185, 20.881], [7.209, 7.212, 20.408], [7.263, 3.608, 20.003], [5.686, 3.9, 16.381], [0.025, 0.068, 14.198], [0.575, 8.918, 22.756], [7.317, 8.056, 17.754], [0.573, 5.42, 22.762], [0.406, 7.361, 19.201], [10.21, 10.375, 16.92], [2.047, 1.92, 24.141], [5.794, 7.166, 18.958], [8.589, 3.668, 24.517], [8.55, 1.925, 22.553], [4.726, 5.465, 18.8], [1.183, 4.594, 17.166], [3.303, 1.927, 22.557], [7.395, 5.611, 18.318], [9.96, 3.67, 23.046], [3.37, 2.074, 20.296], [4.343, 8.543, 18.664], [6.0, 1.996, 15.672], [8.331, 1.898, 20.432], [5.825, 8.919, 22.753], [9.526, 8.966, 18.963], [9.618, 3.536, 20.93], [3.301, 8.918, 22.56], [3.338, 3.669, 24.515], [8.547, 5.419, 22.56], [2.046, 5.418, 24.145], [3.311, 8.802, 20.403], [4.37, 2.472, 18.701], [8.323, 8.931, 20.528], [2.046, 8.918, 24.144], [0.275, 0.166, 19.002], [8.589, 0.172, 24.507], [8.587, 7.169, 24.519], [7.295, 8.918, 24.141], [9.701, 7.302, 20.976], [9.963, 0.17, 23.04], [6.148, 3.668, 24.566], [3.298, 5.419, 22.559], [7.297, 1.92, 24.137], [3.338, 7.169, 24.514], [4.713, 0.17, 23.042], [6.15, 0.171, 24.566], [0.898, 3.668, 24.572], [3.428, 5.351, 20.452], [7.295, 5.418, 24.144], [1.512, 9.278, 19.746], [0.919, 6.245, 16.227], [0.9, 0.17, 24.567], [0.897, 7.172, 24.576], [6.147, 7.17, 24.569], [2.159, 3.861, 20.225], [4.087, 0.157, 20.834], [1.703, 1.511, 19.231], [4.709, 3.669, 23.041], [8.549, 8.916, 22.558], [1.592, 7.653, 17.61], [9.769, 0.225, 20.906], [0.575, 1.921, 22.753], [4.71, 7.167, 23.043], [4.587, 3.689, 20.996], [5.901, 3.626, 18.386], [6.794, 1.98, 17.651], [2.123, 6.874, 20.239], [-0.079, 8.194, 15.248], [8.849, 7.269, 14.088], [5.053, 6.532, 13.009], [2.46, 1.32, 14.118], [2.739, 6.698, 15.54], [7.882, 0.089, 17.426], [4.737, 9.376, 14.178], [3.321, 8.519, 16.596], [10.117, 5.441, 19.402], [5.297, 7.615, 16.017], [8.965, 1.521, 13.509], [2.495, 6.966, 12.328], [0.533, 3.512, 18.88], [4.138, 1.61, 15.405], [9.443, 1.766, 18.764], [6.722, 0.854, 12.024], [1.984, 9.968, 15.7], [5.852, 9.202, 12.267], [4.485, 5.366, 15.01], [7.919, 1.252, 15.365]]}, "notes_on_the_results": {"known_limit": "Where our DFT code holds a lanthanide's 4f shell in the core, it uses pslibrary's PAW files with an added f projector. That projector was set by agreement with VASP, so a repeat in VASP isn't wholly independent. "}, "run_times": ["melt and quench of 2 cells with the learned potential PET-MAD, 64 runs (164 atoms): 2,774 to 5,912 s each on 4 vCPUs (AMD EPYC, Intel Xeon).", "r²SCAN relaxation in our DFT code, 128 runs (164 atoms): 111 to 2,070 s each on 16 vCPUs (AMD EPYC, Intel Xeon).", "HSE06 single point in our DFT code, 4 runs (164 atoms): 469 to 1,177 s each on 16 vCPUs (AMD EPYC, Intel Xeon)."]}